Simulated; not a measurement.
{"formula": "Cr5Ge3", "space_group": "I4/mcm", "property": "relaxed structure and ground state", "method": {"name": "optB88-vdW", "program": "VASP 6.6.1", "in_general": "The crystal is relaxed with density functional theory in VASP, a plane-wave PAW code, using optB88-vdW, a nonlocal van der Waals functional, with spin. DFT starts from a learned potential's guess (PET-MAD or PET-OMat) where that lies near the starting structure, and from the starting structure too where the guess goes far. A few collinear magnetic orders are tried wherever a moment survives, and the relaxation keeps the starting symmetry unless such an order lowers it. All this is at 0 K, for perfectly ordered crystals, without zero-point energy, spin–orbit coupling or a Hubbard U. VASP gives the energies, forces and stresses, and our own optimiser moves the atoms and the cell, with the stress corrected for the finite cutoff.", "caveats": ["This functional's exchange is a GGA's, which makes a magnetic insulator's gap far too narrow, or closes it. In our test rev-vdW-DF2 gave NiCl₂ 1.0 eV, where HSE06 gave 4.2."]}, "notes": ["This functional's exchange is a GGA's, which makes a magnetic insulator's gap far too narrow, or closes it. In our test rev-vdW-DF2 gave NiCl₂ 1.0 eV, where HSE06 gave 4.2."], "values": {"volume_Å3_per_atom": 12.95, "density_g_per_cm3": 7.66, "formation_energy_eV_per_atom": 0.06, "band_gap_eV": 0.0, "magnetic_order": "antiferromagnetic", "net_spin_moment_μB_per_formula_unit": 0.0, "largest_atomic_spin_moment_μB": 1.24}, "structure": {"cell": {"a": 9.352, "c": 4.737}, "sites": [["Cr", "4b", 0, 0.5, 0.25], ["Cr", "16k", 0.0787, 0.2345, 0], ["Ge", "4a", 0, 0, 0.25], ["Ge", "8h", 0.1655, 0.6655, 0]], "relaxed_in": "optB88-vdW", "starting_structure": "a calculated one from the Materials Project", "before_relaxation": {"space_group": "I4/mcm", "cell": {"a": 9.321, "c": 4.717}, "sites": [["Cr", "4b", 0, 0.5, 0.25], ["Cr", "16k", 0.0782, 0.2351, 0], ["Ge", "4a", 0, 0, 0.25], ["Ge", "8h", 0.1666, 0.6666, 0]]}}, "notes_on_the_results": {"notes": ["Relaxed Cr₅Ge₃: space group I4/mcm, 16 atoms in the primitive cell, 12.95 Å³ per atom, 7.66 g/cm³", "Neighbours: Cr1 has 10 Cr (2 at 2.37 and 8 at 2.85 Å) and 4 Ge at 2.49 Å. Cr2 has 6 Ge at 2.47 to 2.67 Å and 5 Cr (1 at 2.47, 2 at 2.79 and 2 at 2.85 Å). Ge1 has 2 Ge at 2.37 Å and 8 Cr at 2.60 Å. Ge2 has 10 Cr at 2.47 to 2.67 Å.", "Formation energy: 0.060 eV per atom, from antiferromagnetic bcc Cr (space group Im-3m) and Ge (space group Fd-3m).", "Magnetism: antiferromagnetic, with no net moment. Spins are opposed in all of the Cr2–Cr2 pairs at 2.47 Å and in all at 2.79 Å. The moments within atomic spheres, whose radii are about 0.4 of each atom's shortest bond and so grow with it, are Cr2 ±1.24 μB.", "This is the lowest state found from 78 collinear starts. On the structure relaxed from parallel spins, rougher runs with fewer k-points give the states these energies in meV per magnetic atom, by the share of pairs that are opposed: this order (all of Cr2–Cr2 at 2.42 Å and all at 3.13 Å), −6.1; all of Cr2–Cr2 at 2.42 Å, half of Cr1–Cr2 at 2.82 Å and all of Cr2–Cr2 at 3.13 Å (0.2 to 1.1 μB on only 9/10 of the Cr), −5.4; all of Cr1–Cr1 at 2.35 Å, all of Cr2–Cr2 at 2.42 Å, half of Cr1–Cr2 at 2.82 Å and all of Cr2–Cr2 at 3.13 Å (0.3 to 1.1 μB on Cr), −5.2; no moments, 0. With each relaxed and with the full k-points, this state lies 10.7 meV per magnetic atom below the state without moments. The list leaves out further states, from −4.9 up. The atoms that count as magnetic here are 4/5 of the Cr.", "Band gap (optB88-vdW): none, so it is a metal. The density of states at the Fermi level, averaged over about 0.1 eV, is 0.94 per eV per atom."]}, "run_times": {"this_calculation": ["VASP, optB88-vdW single point, 82 runs: from 90 s (16 atoms, 160 k-points, light settings) to 57 min (32 atoms, 80 k-points, spin-polarised, light settings) on 32 vCPUs, summing to 21 h.", "The learned potential PET-OMat, finite-difference Hessian to precondition DFT's relaxation, 13 runs (16 atoms): 8 to 21 s each on 4 vCPUs (AMD EPYC), summing to 2.5 min.", "VASP, optB88-vdW relaxation, 13 runs (16 atoms): from 13 min (320 k-points, 3 steps) to 1.9 h (225 k-points, spin-polarised, 3 steps) on 32 vCPUs, summing to 7.0 h.", "VASP, optB88-vdW single point with band energies (16 atoms, 320 k-points, bands at 101 k-points, spin-polarised): 14 min on 32 vCPUs (AMD EPYC).", "Together these used 919 vCPU-hours."]}}